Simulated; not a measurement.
{"formula": "GaRuF6", "space_group": "R-3", "property": "band gap", "method": {"name": "HSE06, without phonons or spin–orbit coupling", "program": "dft", "known_error": "In our one test on a magnet of a 4d or 5d metal HSE06's gap was about 2 eV wider than the measured one, and in 44 magnetic insulators of 3d metals it missed by 0.7 eV on average."}, "notes": ["The least direct gap is taken within one spin.", "HSE06's band edges were sought on its k-mesh, at points where the ground state's bands lie at or near their edges, and where its own levels pointed to a narrower gap. So a place that symmetry doesn't fix is usually taken from those bands, and is only rough.", "Excitations within a partly filled d shell can absorb light far below this gap.", "An atomic sphere holds only a third to three quarters of a 4d or 5d ion's spin.", "Coordinates of k are in the reciprocal axes of the conventional cell.", "The remaining notes are on the crystal's structure and ground state.", "r²SCAN can choose the wrong magnetic order, or give one to a crystal that really has none."], "caution": "The crystal's structure or ground state is in some doubt; see the notes after the results.", "values": {"band_gap_eV": 2.8, "gap_type": "indirect", "valence_top_at": "near k = (0.03, 0.24, 0.88)", "conduction_bottom_at": "zone-boundary point k = (0.5, 0, 0.5)", "least_direct_gap_eV": 2.84, "least_direct_gap_at": "zone-boundary point k = (0, 0.5, 1)", "sizes_of_the_largest_moments_within_atomic_spheres_μB": {"Ru": 0.67}}, "structure": {"cell": {"a": 4.955, "c": 13.423}, "sites": [["Ga", "3a", 0, 0, 0], ["Ru", "3b", 0, 0, 0.5], ["F", "18f", 0.0107, 0.3638, 0.7474]], "relaxed_in": "r²SCAN", "starting_structure": "a calculated one from the Alexandria database"}, "ground_state": {"method": "r²SCAN", "program": "dft", "energy_above_hull_meV_per_atom": 30, "band_gap_eV": 0.88, "magnetic_order": "ferromagnetic", "kind_of_order_is_decided_in_this_method": false}, "notes_on_the_results": {"notes": ["Both edges belong to the minority spin.", "The remaining notes are on the crystal's structure and ground state.", "The magnetic order is undecided, since the lowest states are too close to rank with confidence.", "The ground state leaves out spin–orbit coupling, which is strong on Ru, and can change or remove the moments, and with them the order and any gap."]}, "run_times": {"this_property": ["HSE06 single point with band energies (8 atoms, 81 k-points, bands at 4 k-points, spin-polarised): 32 s on 16 vCPUs (Intel Xeon)."]}}